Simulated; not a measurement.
{"formula": "BaAgGe2", "space_group": "Cmcm", "property": "orbital make-up of the electronic states", "method": {"name": "r²SCAN, with Löwdin's projections of the states", "program": "our DFT code", "known_error": "In our tests on 61 crystals, our DFT code and VASP agreed within 0.05 eV on a centre and 1 point on a share nine times in ten, but another choice of orbitals often changes a share by 10 to 60% of itself, and typically moves a centre by 0.1 eV, or by 0.3 for an early metal's d and 0.7 for a metal's p."}, "notes": ["Our DFT code projects the states on free atoms' orbitals, made orthogonal by Löwdin's method, and our own script averages over energy, so counts and shares are approximate.", "A shell's centre is the mean energy of the middle 80% of its filled states, over all its element's atoms, and its marks are the means around their 10% and 90% points. Its count includes its share of the bonds, so a formally empty shell has one too.", "Energies are from the Fermi level, and states are counted down to −12 eV, or −17 for Ba 5p, Ge 4s and Ge 4p. A shell may have gaps between its marks, so its centre is a mean and needn't be a level. Weight in a distant band can pull a mark far out, and the centre too.", "Densities of states are of both spins, and are converged to about 5%, except beside narrow peaks and in dips. Those at the Fermi level are averaged over about 0.1 eV, so beside a steep edge they take in its tail.", "The rest of the states lies in shells that aren't named, such as most elements' outer s, or in no orbital, as between the atoms. Most metals' empty p shells aren't projected on, so their neighbours' counts and shares take in part of that weight.", "The empty d shell of Ba is projected on for the shares, and not for the counts.", "The d shell of Ba is wide enough to take in part of the neighbours' states, so its weight at the Fermi level can be too high.", "These states are calculated without spin–orbit coupling, which would split Ba 5p."], "values": {"filled_shells": {"Ba 5p": {"electrons_per_atom": 6.0, "centre_eV": -13.48, "lower_mark_eV": -13.7, "upper_mark_eV": -12.7}, "Ag 4d": {"electrons_per_atom": 9.7, "centre_eV": -5.14, "lower_mark_eV": -5.8, "upper_mark_eV": -4.1}, "Ge 4s": {"electrons_per_atom": 1.6, "centre_eV": -8.16, "lower_mark_eV": -10.1, "upper_mark_eV": -3.1}, "Ge 4p": {"electrons_per_atom": 3.2, "centre_eV": -2.36, "lower_mark_eV": -6.8, "upper_mark_eV": -0.5}}, "states_at_the_fermi_level_per_eV_per_atom": 0.37, "mean_states_per_eV_per_atom_in_ranges_from_the_fermi_level": {"−1.5 to 0 eV": 0.54, "−0.3 to 0 eV": 0.42, "0 to 0.3 eV": 0.38, "0 to 1.5 eV": 0.31}, "shares_at_the_fermi_level_percent": {"Ge 4p": 59, "Ba 5d": 25, "Ag 4d": 6, "Ge 4s": 5, "the rest": 5}, "states_at_the_fermi_level_per_eV_per_atom_of_its_element": {"Ba 5d": 0.37, "Ag 4d": 0.086, "Ge 4s": 0.034, "Ge 4p": 0.43}}, "structure": {"cell": {"a": 4.813, "b": 19.049, "c": 4.372}, "sites": [["Ba", "4c", 0, 0.1055, 0.25], ["Ag", "4c", 0, 0.3244, 0.25], ["Ge", "4c", 0, 0.4642, 0.25], ["Ge", "4c", 0, 0.7532, 0.25]], "relaxed_in": "r²SCAN", "starting_structure": "a calculated one from the Open Quantum Materials Database"}, "ground_state": {"method": "r²SCAN", "program": "our DFT code", "energy_above_hull_meV_per_atom": 77, "magnetic_order": "none"}, "notes_on_the_results": {"notes": ["Within 1.5 eV of the Fermi level the density of states, per eV and atom and averaged over about 0.1 eV, is highest (0.68) at −0.95 eV. It stays above half of that from −2.88 to +0.47 eV, which reaches beyond those 1.5 eV. Within 1.5 eV of the Fermi level it is lowest (0.24) at +0.65 eV."]}, "run_times": {"this_property": ["Our DFT code, r²SCAN single point with density of states, 2 runs (8 atoms, 8×8×8 k-mesh, 2,940-point k-mesh for the density of states): 53 to 70 s each on 16 vCPUs (Intel Xeon).", "Of these, the runs added for the analysis of the shells (methods run: r²SCAN) used 14 vCPU-minutes.", "Of these, the runs added for the analysis of the Fermi level (methods run: r²SCAN) used 19 vCPU-minutes.", "A calculation may also rest on runs that weren't added for it."]}}